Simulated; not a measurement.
{"pair": "F–Hg", "atomic_numbers": [9, 80], "series": ["Short-range repulsion between F and another atom", "Short-range repulsion between Hg and another atom"], "about": "The energy of two neutral atoms as they're pushed together, over that of the separate atoms in the same method. It sets how an ion scatters and slows in plasma etching, sputtering and implantation. Each value is that of the lowest electronic state found with the nuclei at rest. A real collision can be too fast to stay in that state, and can eject electrons, and in a solid the neighbours change the last few eV.", "method": "All-electron calculations in PySCF, spin-unrestricted, with scalar relativity (spin-free X2C), Gaussian nuclei, density fitting and no spin–orbit coupling. The basis is Dyall's uncontracted all-electron triple-zeta one, to which we added even-tempered diffuse functions, and d and f functions in its gaps. It has no counterpoise correction. Of the functionals, r²SCAN is the main one, and only ωB97M-V has a term for dispersion.", "search": "At each distance r²SCAN searched the spins and the numbers of filled σ, π, δ and φ orbitals, in the like double-zeta basis, with real orbitals and the symmetry C2v. It moved one electron at a time, tried the neighbouring distances' configurations and orbitals, and tried opposite spins on the two atoms. The other methods ranked up to twelve of its configurations within 2 eV of its lowest, in that basis. Its own lowest few and each of theirs were then run in the triple-zeta basis, where each method gives its lowest. They all start from r²SCAN's orbitals, so they can miss a state that it puts higher or lacks, as where Hartree–Fock would part the two spins further, or slide into another of the same symmetry. No solution's stability was tested, so one may be a saddle point, and too high. For each free atom, up to eight within 2 eV were run in every method. A d-block atom was also run from every high-spin filling of its s and d orbitals, and of their hybrids. Under about 100 eV, Hartree–Fock then made a like search of its own for the pair, and gives the lower of its two results. MP2 and CCSD(T) weren't run on that search's states.", "correlated_methods": "CCSD(T) is unrestricted MP2 in the triple-zeta basis, plus the difference between CCSD(T) and MP2 in the double-zeta one, without its highest empty orbitals. For the pair it's the lowest over the configurations that are lowest in r²SCAN, ωB97M-V or MP2. A run with an amplitude over 0.6 has broken down, and isn't counted, for the pair or for an atom. CCSD(T) also needs the same Hartree–Fock determinant in both bases. So under 100 eV it isn't given where a jump in the difference between their MP2 correlation energies suggests otherwise, as at about 0.2% of points. MP2 and CCSD(T) correlate the outer 19 of the 89 electrons, and are given only at distances where a gap still lies between those and the rest. In MP2 tests of four heavy pairs that freeze shallow shells, that raised the repulsion by up to 4% at 20 to 110 eV, and by up to 16% at a few eV.", "formulas": "ZBL, Kr–C and Molière aren't calculations of this pair. They're the general screened Coulomb formulas that simulators of sputtering and implantation use, with the last two on Firsov's screening length, as in SDTrimSP's manual (Mutzke et al., report IPP 2019-02).", "numerical_checks": "A sample of 89 pairs was searched again, about twice as widely. Atoms with open d shells are the hardest to search, and there is one such atom in 39 of those pairs, and two in 14. Of the sample's 1845 distances, the second search was over 0.05 eV lower at 5 (at worst by 0.08 eV, for Mg–La at 2.2 Å, or 4% of its energy of 2.11 eV), and the first at 4 (at worst by 0.12 eV, for Br–Zr at 2 Å, or 7.1% of its energy of -1.67 eV). At 24 test geometries of 12 pairs, a much finer grid, exact integrals on the same density, and dropping fewer nearly dependent functions each moved r²SCAN's repulsion by at most 0.004 eV, and at most 0.7%.", "lab_check": "This sort of pair hasn't been checked against measurements, which we have only for pairs of noble gases. Pairs of noble gases missed our check against 26 curves of 14 pairs, which were fitted to the scattering of fast beams between 1954 and 1974, and mostly come from one review (Leonas, Sov. Phys. Usp. 15, 266 (1973)). At the middles of those curves, from 0.4 to 78 eV, r²SCAN's closest approach is off by a mean 5.4% (the mark was 5%, the signed mean is +3.7% and the worst 13%), CCSD(T)'s by 5.4% and the ZBL formula's by 9.7%. In its changes between pairs, of a mean 0.61 Å, r²SCAN is off by 21% (the mark was a third), with the right sign in 219 of the 222 over 0.1 Å.", "free_atoms_in_r²SCAN": {"F": {"spin": 1, "highest_filled_level_eV": -10.77}, "Hg": {"spin": 0, "highest_filled_level_eV": -7.01}}, "energies_eV": [{"distance_Å": 0.25, "r²SCAN": 6956.8, "LDA": 6945.5, "PBE0": 6955.4, "ωB97M-V": 6957.8, "Hartree–Fock": 6961.5, "MP2": 6960.5, "CCSD(T)": 6960.8, "ZBL": 7564.2, "Kr–C": 7042.5, "Molière": 7091.8}, {"distance_Å": 0.3, "r²SCAN": 4473.8, "LDA": 4465.2, "PBE0": 4472.4, "ωB97M-V": 4474.1, "Hartree–Fock": 4475.3, "MP2": 4474.4, "CCSD(T)": 4474.9, "ZBL": 4907.7, "Kr–C": 4566.8, "Molière": 4775.9}, {"distance_Å": 0.35, "r²SCAN": 3006.3, "LDA": 2998.8, "PBE0": 3005.2, "ωB97M-V": 3006.5, "Hartree–Fock": 3007.6, "MP2": 3006.8, "CCSD(T)": 3007.1, "ZBL": 3323.4, "Kr–C": 3085.1, "Molière": 3364.9}, {"distance_Å": 0.4, "r²SCAN": 2102.4, "LDA": 2095.4, "PBE0": 2101.4, "ωB97M-V": 2102.5, "Hartree–Fock": 2103.7, "MP2": 2103.2, "CCSD(T)": 2103.5, "ZBL": 2327.1, "Kr–C": 2150.5, "Molière": 2446.7}, {"distance_Å": 0.45, "r²SCAN": 1511.0, "LDA": 1504.8, "PBE0": 1510.1, "ωB97M-V": 1511.2, "Hartree–Fock": 1512.3, "MP2": 1512.4, "CCSD(T)": 1512.5, "ZBL": 1673.9, "Kr–C": 1537.3, "Molière": 1819.8}, {"distance_Å": 0.5, "r²SCAN": 1103.8, "LDA": 1098.2, "PBE0": 1102.9, "ωB97M-V": 1103.9, "Hartree–Fock": 1104.7, "MP2": 1105.3, "CCSD(T)": 1105.3, "ZBL": 1230.8, "Kr–C": 1122.2, "Molière": 1376.3}, {"distance_Å": 0.6, "r²SCAN": 610.7, "LDA": 605.9, "PBE0": 609.8, "ωB97M-V": 610.5, "Hartree–Fock": 611.2, "MP2": 611.6, "CCSD(T)": 611.6, "ZBL": 700.8, "Kr–C": 629.0, "Molière": 815.4}, {"distance_Å": 0.7, "r²SCAN": 354.0, "LDA": 349.9, "PBE0": 353.4, "ωB97M-V": 354.0, "Hartree–Fock": 355.8, "MP2": 355.0, "CCSD(T)": 355.2, "ZBL": 420.5, "Kr–C": 371.5, "Molière": 499.0}, {"distance_Å": 0.8, "r²SCAN": 213.1, "LDA": 209.7, "PBE0": 212.8, "ωB97M-V": 213.3, "Hartree–Fock": 215.5, "MP2": 214.0, "CCSD(T)": 214.4, "ZBL": 262.2, "Kr–C": 228.1, "Molière": 312.2}, {"distance_Å": 0.9, "r²SCAN": 131.2, "LDA": 128.2, "PBE0": 130.9, "ωB97M-V": 131.4, "Hartree–Fock": 133.5, "MP2": 131.8, "CCSD(T)": 132.3, "ZBL": 168.5, "Kr–C": 144.2, "Molière": 198.5}, {"distance_Å": 1.0, "r²SCAN": 81.37, "LDA": 78.89, "PBE0": 81.23, "ωB97M-V": 81.66, "Hartree–Fock": 83.61, "MP2": 81.93, "CCSD(T)": 82.43, "ZBL": 111.0, "Kr–C": 93.2, "Molière": 127.8}, {"distance_Å": 1.1, "r²SCAN": 50.27, "LDA": 48.01, "PBE0": 50.17, "ωB97M-V": 50.51, "Hartree–Fock": 52.54, "MP2": 50.52, "CCSD(T)": 51.09, "ZBL": 74.63, "Kr–C": 61.25, "Molière": 83.17}, {"distance_Å": 1.2, "r²SCAN": 30.04, "LDA": 28.15, "PBE0": 30.05, "ωB97M-V": 30.29, "Hartree–Fock": 32.13, "MP2": 30.22, "CCSD(T)": 30.72, "ZBL": 51.13, "Kr–C": 40.78, "Molière": 54.56}, {"distance_Å": 1.3, "r²SCAN": 17.27, "LDA": 15.7, "PBE0": 17.36, "ωB97M-V": 17.51, "Hartree–Fock": 19.15, "MP2": 17.44, "CCSD(T)": 17.85, "ZBL": 35.61, "Kr–C": 27.42, "Molière": 36.04}, {"distance_Å": 1.4, "r²SCAN": 9.315, "LDA": 7.992, "PBE0": 9.464, "ωB97M-V": 9.527, "Hartree–Fock": 11.01, "MP2": 9.492, "CCSD(T)": 9.813, "ZBL": 25.18, "Kr–C": 18.59, "Molière": 23.95}, {"distance_Å": 1.5, "r²SCAN": 4.444, "LDA": 3.309, "PBE0": 4.626, "ωB97M-V": 4.626, "Hartree–Fock": 5.985, "MP2": 4.638, "CCSD(T)": 4.889, "ZBL": 18.06, "Kr–C": 12.69, "Molière": 16.0}, {"distance_Å": 1.6, "r²SCAN": 1.53, "LDA": 0.533, "PBE0": 1.729, "ωB97M-V": 1.68, "Hartree–Fock": 2.961, "MP2": 1.741, "CCSD(T)": 1.936, "ZBL": 13.12, "Kr–C": 8.707, "Molière": 10.73}, {"distance_Å": 1.8, "r²SCAN": -1.071, "LDA": -1.896, "PBE0": -0.865, "ωB97M-V": -0.974, "Hartree–Fock": 0.243, "MP2": -0.83, "CCSD(T)": -0.711, "ZBL": 7.167, "Kr–C": 4.154, "Molière": 4.885}, {"distance_Å": 2.0, "r²SCAN": -1.676, "LDA": -2.409, "PBE0": -1.473, "ωB97M-V": -1.597, "Hartree–Fock": -0.364, "MP2": -1.389, "CCSD(T)": -1.317, "ZBL": 4.071, "Kr–C": 2.009, "Molière": 2.252}], "closest_approach": {"about": "The turning point of a head-on collision with that energy in the centre-of-mass frame, by interpolating each method's energies.", "values": [{"energy_eV": 1, "distance_Å": {"r²SCAN": 1.626, "LDA": 1.578, "PBE0": 1.637, "ωB97M-V": 1.633, "Hartree–Fock": 1.71, "MP2": 1.637, "CCSD(T)": 1.647, "ZBL": 2.547, "Kr–C": 2.195, "Molière": 2.212}, "formulas'_errors_in_%_of_r²SCAN's_distance": {"ZBL": 56.6, "Kr–C": 35.0, "Molière": 36.0}, "of_the_methods_but_Hartree–Fock": {"spread_in_%_of_r²SCAN's_distance": 4.2, "against_ZBL": "all stop the atoms closer together"}}, {"energy_eV": 3, "distance_Å": {"r²SCAN": 1.543, "LDA": 1.509, "PBE0": 1.549, "ωB97M-V": 1.548, "Hartree–Fock": 1.598, "MP2": 1.549, "CCSD(T)": 1.557, "ZBL": 2.113, "Kr–C": 1.889, "Molière": 1.926}, "formulas'_errors_in_%_of_r²SCAN's_distance": {"ZBL": 37.0, "Kr–C": 22.5, "Molière": 24.8}, "of_the_methods_but_Hartree–Fock": {"spread_in_%_of_r²SCAN's_distance": 3.1, "against_ZBL": "all stop the atoms closer together"}}, {"energy_eV": 10, "distance_Å": {"r²SCAN": 1.389, "LDA": 1.369, "PBE0": 1.391, "ωB97M-V": 1.392, "Hartree–Fock": 1.416, "MP2": 1.392, "CCSD(T)": 1.397, "ZBL": 1.688, "Kr–C": 1.563, "Molière": 1.618}, "formulas'_errors_in_%_of_r²SCAN's_distance": {"ZBL": 21.5, "Kr–C": 12.5, "Molière": 16.5}, "of_the_methods_but_Hartree–Fock": {"spread_in_%_of_r²SCAN's_distance": 2.0, "against_ZBL": "all stop the atoms closer together"}}, {"energy_eV": 30, "distance_Å": {"r²SCAN": 1.2, "LDA": 1.188, "PBE0": 1.2, "ωB97M-V": 1.202, "Hartree–Fock": 1.214, "MP2": 1.201, "CCSD(T)": 1.205, "ZBL": 1.349, "Kr–C": 1.277, "Molière": 1.345}, "formulas'_errors_in_%_of_r²SCAN's_distance": {"ZBL": 12.4, "Kr–C": 6.4, "Molière": 12.0}, "of_the_methods_but_Hartree–Fock": {"spread_in_%_of_r²SCAN's_distance": 1.3, "against_ZBL": "all stop the atoms closer together"}}, {"energy_eV": 100, "distance_Å": {"r²SCAN": 0.957, "LDA": 0.951, "PBE0": 0.956, "ωB97M-V": 0.957, "Hartree–Fock": 0.962, "MP2": 0.958, "CCSD(T)": 0.959, "ZBL": 1.026, "Kr–C": 0.984, "Molière": 1.057}, "formulas'_errors_in_%_of_r²SCAN's_distance": {"ZBL": 7.2, "Kr–C": 2.8, "Molière": 10.5}, "of_the_methods_but_Hartree–Fock": {"spread_in_%_of_r²SCAN's_distance": 0.8, "against_ZBL": "all stop the atoms closer together"}}, {"energy_eV": 300, "distance_Å": {"r²SCAN": 0.732, "LDA": 0.729, "PBE0": 0.732, "ωB97M-V": 0.732, "Hartree–Fock": 0.733, "MP2": 0.733, "CCSD(T)": 0.733, "ZBL": 0.771, "Kr–C": 0.743, "Molière": 0.809}, "formulas'_errors_in_%_of_r²SCAN's_distance": {"ZBL": 5.3, "Kr–C": 1.5, "Molière": 10.5}, "of_the_methods_but_Hartree–Fock": {"spread_in_%_of_r²SCAN's_distance": 0.5, "against_ZBL": "all stop the atoms closer together"}}, {"energy_eV": 1000, "distance_Å": {"r²SCAN": 0.516, "LDA": 0.515, "PBE0": 0.516, "ωB97M-V": 0.516, "Hartree–Fock": 0.516, "MP2": 0.516, "CCSD(T)": 0.516, "ZBL": 0.536, "Kr–C": 0.519, "Molière": 0.56}, "formulas'_errors_in_%_of_r²SCAN's_distance": {"ZBL": 3.8, "Kr–C": 0.6, "Molière": 8.5}, "of_the_methods_but_Hartree–Fock": {"spread_in_%_of_r²SCAN's_distance": 0.2, "against_ZBL": "all stop the atoms closer together"}}, {"energy_eV": 3000, "distance_Å": {"r²SCAN": 0.3503, "LDA": 0.3499, "PBE0": 0.3502, "ωB97M-V": 0.3503, "Hartree–Fock": 0.3503, "MP2": 0.3503, "CCSD(T)": 0.3503, "ZBL": 0.3639, "Kr–C": 0.3537, "Molière": 0.3675}, "formulas'_errors_in_%_of_r²SCAN's_distance": {"ZBL": 3.9, "Kr–C": 1.0, "Molière": 4.9}, "of_the_methods_but_Hartree–Fock": {"spread_in_%_of_r²SCAN's_distance": 0.1, "against_ZBL": "all stop the atoms closer together"}}]}, "momentum_transfer_cross_section": {"about": "The classical scattering integral of 1 − cos θ over the impact area, at that energy in the centre-of-mass frame, by our own quadrature. A calculated curve counts only where it's positive, so the pair's attraction is left out. The nuclear stopping is the energy that the moving atom loses to one at rest, integrated over the impact area, and so is that area times half its loss in a head-on collision. It's for the elements' mean masses, and leaves out electronic stopping.", "values": [{"energy_eV": 100, "area_Å²": {"r²SCAN": 3.37, "LDA": 3.32, "PBE0": 3.36, "ωB97M-V": 3.37, "Hartree–Fock": 3.41, "MP2": 3.37, "CCSD(T)": 3.38, "ZBL": 3.91, "Kr–C": 3.58, "Molière": 4.08}, "formulas'_errors_in_%_of_r²SCAN's_area": {"ZBL": 16.2, "Kr–C": 6.4, "Molière": 21.1}, "nuclear_stopping": {"F on Hg": {"energy_in_the_laboratory_eV": 109, "eV_Å²": {"r²SCAN": 58.3, "ZBL": 67.7}}, "Hg on F": {"energy_in_the_laboratory_eV": 1156, "eV_Å²": {"r²SCAN": 615.0, "ZBL": 715.0}}}}, {"energy_eV": 300, "area_Å²": {"r²SCAN": 2.05, "LDA": 2.03, "PBE0": 2.05, "ωB97M-V": 2.05, "Hartree–Fock": 2.06, "MP2": 2.05, "CCSD(T)": 2.06, "ZBL": 2.28, "Kr–C": 2.11, "Molière": 2.49}, "formulas'_errors_in_%_of_r²SCAN's_area": {"ZBL": 11.1, "Kr–C": 3.1, "Molière": 21.2}, "nuclear_stopping": {"F on Hg": {"energy_in_the_laboratory_eV": 328, "eV_Å²": {"r²SCAN": 106.0, "ZBL": 118.0}}, "Hg on F": {"energy_in_the_laboratory_eV": 3468, "eV_Å²": {"r²SCAN": 1120.0, "ZBL": 1250.0}}}}, {"energy_eV": 1000, "area_Å²": {"r²SCAN": 1.06, "LDA": 1.06, "PBE0": 1.06, "ωB97M-V": 1.06, "Hartree–Fock": 1.06, "MP2": 1.06, "CCSD(T)": 1.06, "ZBL": 1.15, "Kr–C": 1.08, "Molière": 1.27}, "formulas'_errors_in_%_of_r²SCAN's_area": {"ZBL": 8.4, "Kr–C": 1.4, "Molière": 19.9}, "nuclear_stopping": {"F on Hg": {"energy_in_the_laboratory_eV": 1095, "eV_Å²": {"r²SCAN": 184.0, "ZBL": 199.0}}, "Hg on F": {"energy_in_the_laboratory_eV": 11558, "eV_Å²": {"r²SCAN": 1940.0, "ZBL": 2100.0}}}}, {"energy_eV": 3000, "area_Å²": {"r²SCAN": 0.519, "LDA": 0.518, "PBE0": 0.519, "ωB97M-V": 0.519, "Hartree–Fock": 0.519, "MP2": 0.52, "CCSD(T)": 0.52, "ZBL": 0.558, "Kr–C": 0.526, "Molière": 0.593}, "formulas'_errors_in_%_of_r²SCAN's_area": {"ZBL": 7.4, "Kr–C": 1.3, "Molière": 14.1}, "nuclear_stopping": {"F on Hg": {"energy_in_the_laboratory_eV": 3284, "eV_Å²": {"r²SCAN": 270.0, "ZBL": 289.0}}, "Hg on F": {"energy_in_the_laboratory_eV": 34675, "eV_Å²": {"r²SCAN": 2850.0, "ZBL": 3060.0}}}}]}, "electronic_states": {"about": "In r²SCAN. The screening is the energy as a share of the bare nuclei's repulsion. The spin is the excess of electrons with one spin over those with the other, or 2S. Where S² is well over S(S + 1), the determinant mixes several spin states, and its spin needn't be the true ground state's. Other methods' spins are given where their lowest configuration's differs. A dipole is positive if the second atom's end is. The next configuration's energy is over the lowest's, and is given only where one that was run lies within 1 eV. It has to differ in its numbers of σ, π, δ or φ electrons, or of doubly filled orbitals.", "values": [{"distance_Å": 0.25, "screening": 0.168, "electrons": "32 σ, 37 π, 16 δ, 4 φ", "spin": 1, "S²": 0.76, "highest_filled_level_eV": -1.96, "dipole_D": -0.36, "next_configuration_eV": 0.22, "starts_tried": 7}, {"distance_Å": 0.3, "screening": 0.129, "electrons": "32 σ, 37 π, 16 δ, 4 φ", "spin": 1, "S²": 0.75, "highest_filled_level_eV": -1.58, "dipole_D": -1.37, "next_configuration_eV": 0.21, "starts_tried": 8}, {"distance_Å": 0.35, "screening": 0.101, "electrons": "32 σ, 37 π, 16 δ, 4 φ", "spin": 1, "S²": 0.76, "highest_filled_level_eV": -1.82, "dipole_D": -1.77, "next_configuration_eV": 0.29, "starts_tried": 8}, {"distance_Å": 0.4, "screening": 0.0811, "electrons": "33 σ, 36 π, 16 δ, 4 φ", "spin": 1, "S²": 0.75, "highest_filled_level_eV": -2.87, "dipole_D": 3.45, "next_configuration_eV": 0.69, "starts_tried": 6}, {"distance_Å": 0.45, "screening": 0.0656, "electrons": "33 σ, 36 π, 16 δ, 4 φ", "spin": 1, "S²": 0.76, "highest_filled_level_eV": -3.76, "dipole_D": 3.15, "starts_tried": 6}, {"distance_Å": 0.5, "screening": 0.0532, "electrons": "33 σ, 36 π, 16 δ, 4 φ", "spin": 1, "S²": 0.76, "highest_filled_level_eV": -4.13, "dipole_D": 3.13, "starts_tried": 6}, {"distance_Å": 0.6, "screening": 0.0353, "electrons": "33 σ, 36 π, 16 δ, 4 φ", "spin": 1, "S²": 0.76, "highest_filled_level_eV": -4.11, "dipole_D": 2.38, "next_configuration_eV": 0.3, "starts_tried": 10}, {"distance_Å": 0.7, "screening": 0.0239, "electrons": "32 σ, 37 π, 16 δ, 4 φ", "spin": 1, "S²": 0.75, "highest_filled_level_eV": -2.85, "dipole_D": -1.72, "next_configuration_eV": 0.44, "starts_tried": 11}, {"distance_Å": 0.8, "screening": 0.0164, "electrons": "32 σ, 37 π, 16 δ, 4 φ", "spin": 1, "S²": 0.76, "highest_filled_level_eV": -2.56, "dipole_D": -1.92, "next_configuration_eV": 0.58, "starts_tried": 6}, {"distance_Å": 0.9, "screening": 0.0114, "electrons": "32 σ, 37 π, 16 δ, 4 φ", "spin": 1, "S²": 0.76, "highest_filled_level_eV": -2.33, "dipole_D": -1.66, "next_configuration_eV": 0.72, "starts_tried": 6}, {"distance_Å": 1.0, "screening": 0.00785, "electrons": "32 σ, 37 π, 16 δ, 4 φ", "spin": 1, "S²": 0.75, "highest_filled_level_eV": -2.19, "dipole_D": -1.3, "next_configuration_eV": 0.65, "starts_tried": 6}, {"distance_Å": 1.1, "screening": 0.00533, "electrons": "33 σ, 36 π, 16 δ, 4 φ", "spin": 1, "S²": 0.75, "highest_filled_level_eV": -1.92, "dipole_D": -5.61, "next_configuration_eV": 0.32, "starts_tried": 6}, {"distance_Å": 1.2, "screening": 0.00348, "electrons": "33 σ, 36 π, 16 δ, 4 φ", "spin": 1, "S²": 0.75, "highest_filled_level_eV": -2.7, "dipole_D": -3.71, "starts_tried": 6}, {"distance_Å": 1.3, "screening": 0.00217, "electrons": "33 σ, 36 π, 16 δ, 4 φ", "spin": 1, "S²": 0.75, "highest_filled_level_eV": -3.57, "dipole_D": -2.26, "starts_tried": 6}, {"distance_Å": 1.4, "screening": 0.00126, "electrons": "33 σ, 36 π, 16 δ, 4 φ", "spin": 1, "S²": 0.75, "highest_filled_level_eV": -4.38, "dipole_D": -1.15, "starts_tried": 6}, {"distance_Å": 1.5, "screening": 0.000643, "electrons": "33 σ, 36 π, 16 δ, 4 φ", "spin": 1, "S²": 0.75, "highest_filled_level_eV": -5.05, "dipole_D": -0.25, "starts_tried": 5}, {"distance_Å": 1.6, "screening": 0.000236, "electrons": "33 σ, 36 π, 16 δ, 4 φ", "spin": 1, "S²": 0.75, "highest_filled_level_eV": -5.59, "dipole_D": 0.51, "starts_tried": 5}, {"distance_Å": 1.8, "screening": -0.000186, "electrons": "33 σ, 36 π, 16 δ, 4 φ", "spin": 1, "S²": 0.76, "highest_filled_level_eV": -6.38, "dipole_D": 1.78, "starts_tried": 5}, {"distance_Å": 2.0, "screening": -0.000323, "electrons": "33 σ, 36 π, 16 δ, 4 φ", "spin": 1, "S²": 0.76, "highest_filled_level_eV": -6.94, "dipole_D": 2.77, "starts_tried": 6}]}, "convergence_with_the_basis": [{"distance_Å": 0.35, "r²SCAN_eV": {"double_zeta": 3030.7, "triple_zeta": 3006.3, "quadruple_zeta": 3003.5}, "triple_over_quadruple_in_%": 0.1}, {"distance_Å": 0.7, "r²SCAN_eV": {"double_zeta": 360.9, "triple_zeta": 354.0, "quadruple_zeta": 352.7}, "triple_over_quadruple_in_%": 0.4}, {"distance_Å": 1.2, "r²SCAN_eV": {"double_zeta": 30.56, "triple_zeta": 30.04, "quadruple_zeta": 29.97}, "triple_over_quadruple_in_%": 0.2}, {"distance_Å": 1.5, "r²SCAN_eV": {"double_zeta": 4.594, "triple_zeta": 4.444, "quadruple_zeta": 4.424}, "triple_over_quadruple_in_%": 0.4}], "against_VASP": {"about": "How close VASP's PAW files can come. These are other runs than those above: r²SCAN without spin and with Fermi smearing of 0.3 eV, for the pair and its atoms, so that both codes treat spin and occupations alike. The values are free energies. VASP had its PBE-made files, a cubic box of 11 Å and the stated cutoff. Its error is against PySCF with all electrons, and includes those of its frozen cores, its overlapping spheres, its cutoff and its box, and that of PySCF's basis. The box's reached 3.5% in tests with Cs, at 3 eV. VASP's error is given as a percentage only where the all-electron repulsion is over 3 eV. A null is a run that didn't converge or finish, as VASP's may not where its spheres overlap far.", "values": [{"distance_Å": 0.9, "all_electrons_eV": 130.3, "VASP_eV": {"F and Hg at 400 eV": 151.2, "F_h_GW and Hg_sv_GW at 900 eV": 143.3}, "error_in_%": {"F and Hg at 400 eV": 16.0, "F_h_GW and Hg_sv_GW at 900 eV": 10.0}}, {"distance_Å": 1.0, "all_electrons_eV": 80.51, "VASP_eV": {"F and Hg at 400 eV": 93.28, "F_h_GW and Hg_sv_GW at 900 eV": 87.66}, "error_in_%": {"F and Hg at 400 eV": 15.9, "F_h_GW and Hg_sv_GW at 900 eV": 8.9}}, {"distance_Å": 1.1, "all_electrons_eV": 49.48, "VASP_eV": {"F and Hg at 400 eV": 56.27, "F_h_GW and Hg_sv_GW at 900 eV": 53.26}, "error_in_%": {"F and Hg at 400 eV": 13.7, "F_h_GW and Hg_sv_GW at 900 eV": 7.6}}, {"distance_Å": 1.2, "all_electrons_eV": 29.56, "VASP_eV": {"F and Hg at 400 eV": 33.12, "F_h_GW and Hg_sv_GW at 900 eV": 31.1}, "error_in_%": {"F and Hg at 400 eV": 12.0, "F_h_GW and Hg_sv_GW at 900 eV": 5.2}}, {"distance_Å": 1.3, "all_electrons_eV": 16.86, "VASP_eV": {"F and Hg at 400 eV": 18.86, "F_h_GW and Hg_sv_GW at 900 eV": 17.3}, "error_in_%": {"F and Hg at 400 eV": 11.9, "F_h_GW and Hg_sv_GW at 900 eV": 2.6}}, {"distance_Å": 1.4, "all_electrons_eV": 8.923, "VASP_eV": {"F and Hg at 400 eV": 10.15, "F_h_GW and Hg_sv_GW at 900 eV": 9.064}, "error_in_%": {"F and Hg at 400 eV": 13.8, "F_h_GW and Hg_sv_GW at 900 eV": 1.6}}, {"distance_Å": 1.5, "all_electrons_eV": 4.048, "VASP_eV": {"F and Hg at 400 eV": 4.847, "F_h_GW and Hg_sv_GW at 900 eV": 4.136}, "error_in_%": {"F and Hg at 400 eV": 19.8, "F_h_GW and Hg_sv_GW at 900 eV": 2.2}}, {"distance_Å": 1.6, "all_electrons_eV": 1.114, "VASP_eV": {"F and Hg at 400 eV": 1.643, "F_h_GW and Hg_sv_GW at 900 eV": 1.186}}, {"distance_Å": 1.8, "all_electrons_eV": -1.545, "VASP_eV": {"F and Hg at 400 eV": -1.32, "F_h_GW and Hg_sv_GW at 900 eV": -1.494}}, {"distance_Å": 2.0, "all_electrons_eV": -2.2, "VASP_eV": {"F and Hg at 400 eV": -2.101, "F_h_GW and Hg_sv_GW at 900 eV": -2.161}}]}, "run_times": ["a free atom's levels in PySCF, in r²SCAN and then Hartree–Fock, to choose its frozen core, 2 runs (1 atoms): 3 to 8 s each on 16 vCPUs (AMD EPYC).", "all-electron runs of a free atom in PySCF: a search of its configurations in r²SCAN, and then LDA, PBE0, ωB97M-V, Hartree–Fock, MP2 and CCSD(T), 2 runs (1 atoms): 6 to 48 s each on 16 vCPUs (AMD EPYC, Intel Xeon).", "all-electron runs of the pair at each distance in PySCF: a search of its configurations in r²SCAN, and then LDA, PBE0, ωB97M-V, Hartree–Fock, MP2 and CCSD(T) (2 atoms): 1,697 s on 32 vCPUs (AMD EPYC).", "a search of the pair's configurations, in all-electron Hartree–Fock in PySCF (2 atoms): 542 s on 16 vCPUs (AMD EPYC).", "all-electron r²SCAN single points without spin in PySCF, of the pair and its atoms (2 atoms): 112 s on 16 vCPUs (AMD EPYC)."]}